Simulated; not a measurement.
{"formula": "BiTi2TaO8", "space_group": "C2/m", "property": "refractive index and optical absorption", "method": {"name": "r²SCAN by independent particles, moved to HSE06's gap, without excitons, local fields, phonons or spin–orbit coupling", "program": "dft", "known_error": "In our tests on 54 crystals with direct gaps over 1.2 eV, it missed the refractive index measured below the gap by 3% on average, while Abbe numbers were about a quarter too high, and absorption near the edge was often only half the measured."}, "notes": ["If p, d or f levels of Bi form a band edge, spin–orbit coupling mixes them, which can brighten a weak or forbidden transition, though not one that parity forbids, and can shrink the spread between polarisations.", "The onsets share the error of HSE06's gap. In our tests on 25 oxides of early transition metals to which it gave 2 to 4 eV, HSE06 missed the measured gap, mostly an edge of absorption, by 0.4 eV on average, and was usually too wide.", "Coordinates of k are in the reciprocal axes of the conventional cell."], "caution": "Some of these results are doubtful; see the notes after them.", "values": {"refractive_index_at_long_wavelengths": 2.29, "electronic_permittivity": 5.26, "refractive_index_at_589_nm": 2.39, "refractive_index_at_589_nm_by_polarisation": {"along b": 2.31, "along a": 2.33, "perpendicular to the ab plane": 2.52}, "birefringence_at_long_wavelengths": 0.188, "birefringence_at_589_nm": 0.212, "abbe_number": 19, "onset_of_direct_absorption_at_1_per_μm_eV": 3.74, "onset_above_band_gap_eV": 0.32, "onset_of_direct_absorption_at_10_per_μm_eV": 4.22, "direct_absorption_at_589_nm_per_μm": 0, "efficiency_of_an_ideal_solar_cell_0.5_μm_thick_by_direct_absorption_percent": 0.5}, "structure": {"cell": {"a": 7.212, "b": 6.452, "c": 6.64, "beta": 96.25}, "sites": [["Bi", "2a", 0, 0, 0], ["Ti", "4i", 0.4474, 0, 0.7638], ["Ta", "2c", 0, 0, 0.5], ["O", "4i", 0.2749, 0, 0.5401], ["O", "4i", 0.3258, 0, 0.9872], ["O", "8j", -0.0022, 0.2131, 0.2819]], "relaxed_in": "r²SCAN", "starting_structure": "a calculated one from the Alexandria database"}, "ground_state": {"method": "r²SCAN", "program": "dft", "energy_above_hull_meV_per_atom": 114, "magnetic_order": "none"}, "notes_on_the_results": {"notes": ["Every transition is moved up by 0.92 eV, which makes the least direct gap 3.59 eV, as in HSE06. The band gap in HSE06 is 3.42 eV, and without phonons nothing is absorbed between the two.", "The transition across r²SCAN's least direct gap, at the zone-boundary point k = (0.5, 0.5, −0.5), is weak: its Kane energy 2|p|²/m is 0.02 eV, as a mean over polarisations. The first transition at that point whose mean Kane energy is 1 eV or more lies 1.77 eV higher.", "Some polarisation reaches 1 per μm at 3.69 eV, and at 4.14 eV all of them do, a spread of 0.45 eV. The first polarisation lies at 42° from a and the last along b, 90° apart.", "Up to 11 eV, the mean ε₂, smoothed by 0.1 eV, has peaks of 7.4 at 5.5 eV and 8.2 at 7.3 eV.", "Spin–orbit coupling, which is left out, narrows the least direct gap by 0.17 eV, and may move the onsets by as much.", "The remaining notes are on the crystal's structure and ground state.", "Without spin–orbit coupling, a wide gap in r²SCAN of an oxide of Bi is typically within about 10% of the measured edge of absorption."]}, "run_times": {"this_property": ["HSE06 single point with band energies (12 atoms, 75 k-points, bands at 9 k-points): 18 s on 16 vCPUs (AMD EPYC).", "r²SCAN single point with independent-particle optics (12 atoms, 108 k-points, 100 bands, k·p interpolation between the k-points): 51 s on 4 vCPUs (AMD EPYC).", "r²SCAN single point with independent-particle optics (12 atoms, 108 k-points, 1 k-point for the optics, 34 empty bands): 16 s on 4 vCPUs (AMD EPYC).", "Together these used 9.3 vCPU-minutes."]}}